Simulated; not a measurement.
{"series": "Hf0.5Zr0.5O2 with 4 Ce on cation sites, in a cell of 32 formula units, as a (111) film", "what_changes": "the strain", "about": "These values are gathered from the members' own records, and the series may have further members that aren't given here. A pair of members is compared in the methods that have both. The methods disagree on it if two put it in opposite orders, each by more than any stated margin, and it's otherwise too close to tell if one is within that margin. Signs are counted likewise. A percentage is null where the mean size is within the margin. Agreement between methods doesn't show that they're right.", "quantities": [{"quantity": "the monoclinic (P2₁/c) phase's energy over that of the polar phase in the film's named orientation, in meV per formula unit"}, {"quantity": "the tetragonal (P4₂/nmc) phase's energy over that of the polar phase in the film's named orientation, in meV per formula unit"}, {"quantity": "the best-oriented polar phase's energy over that of the polar phase in the film's named orientation, in meV per formula unit"}, {"quantity": "the polar phase's gap, in eV", "methods_and_checks": ["DFT, from structures that the learned potential PET-MAD proposed. Each semilocal functional has its own relaxations, and any other method is a single point on those of r²SCAN+rVV10. A film is a bulk cell, strained from its own composition's stress-free polar phase. The gap counts a defect's level. The nearest checks against measurements follow. The HSE06 gap, against a film of Hf0.5Zr0.5O2: 6% too high on 1 value (mark 10%). This met our marks."], "agreement": {"margin": 0.03, "all methods": {"on_each_pair's_order": {"agree": 3, "disagree": 0}}}}, {"quantity": "the barrier to uniform reversal by the tetragonal structure, in meV per formula unit"}, {"quantity": "the barrier to uniform reversal across the cation planes, in meV per formula unit"}, {"quantity": "the barrier on the lowest free path found, in meV per formula unit"}, {"quantity": "the polarisation that reverses by the tetragonal structure, in μC/cm²", "methods_and_checks": ["DFT, from structures that the learned potential PET-MAD proposed. Each semilocal functional has its own relaxations, and any other method is a single point on those of r²SCAN+rVV10. A film is a bulk cell, strained from its own composition's stress-free polar phase. The nearest checks against measurements follow, for r²SCAN+rVV10. The polarisation by the tetragonal route, against spontaneous ones inferred from Y-doped HfO2 films: 12% off on 3 values (mark 20%). This met our marks. That polarisation, against √3 times the remanent one of (111) HfO2 films with Ce, Y or Zr: 2.1 times as large on 5 values (mark 20%); the changes are 46% off; 2 of 2 go the right way. This missed our marks. A remanent value counts only the part of a film that is polar and switches."], "agreement": {"margin": 0.3, "all methods": {"on_each_pair's_order": {"agree": 3, "disagree": 0}}}}, {"quantity": "the polarisation that reverses across the cation planes, in μC/cm²", "methods_and_checks": ["DFT, from structures that the learned potential PET-MAD proposed. Each semilocal functional has its own relaxations, and any other method is a single point on those of r²SCAN+rVV10. A film is a bulk cell, strained from its own composition's stress-free polar phase. The nearest checks against measurements follow, for r²SCAN+rVV10. The polarisation by the tetragonal route, against spontaneous ones inferred from Y-doped HfO2 films: 12% off on 3 values (mark 20%). This met our marks. That polarisation, against √3 times the remanent one of (111) HfO2 films with Ce, Y or Zr: 2.1 times as large on 5 values (mark 20%); the changes are 46% off; 2 of 2 go the right way. This missed our marks. A remanent value counts only the part of a film that is polar and switches."], "agreement": {"margin": 0.3, "all methods": {"on_each_pair's_order": {"agree": 3, "disagree": 0}}}}]}